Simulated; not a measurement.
{"formula": "SrCaPdCu", "space_group": "Amm2", "property": "plasma frequency and Fermi velocity", "method": {"name": "r²SCAN", "program": "The DFT code and BoltzTraP2 26.3.1", "known_error": "In our tests on 28 metals, its plasma frequencies missed the measured ones by 13% in the median and were mostly too high, most of all in the magnets Fe and FeSn, at 1.7 and 2.6 times the measured."}, "notes": ["BoltzTraP2 interpolated the bands from 342 irreducible k-points. The sums over the Fermi surface are at 300 K, without spin–orbit coupling. The plasma frequency is Drude's, unscreened. All electrons are taken to have one mean free path λ, which isn't calculated. Correlations that make electrons heavier are left out."], "values": {"plasma_frequency_eV": 4.02, "rms_fermi_velocity_1e5_m_per_s": 6.05, "resistivity_times_mean_free_path_1e-16_ohm_m2": 20.1, "lowest_plasma_frequency_eV": 3.28, "highest_plasma_frequency_eV": 4.78, "resistivity_times_mean_free_path_along_best_axis_1e-16_ohm_m2": 15.4, "resistivity_times_mean_free_path_along_worst_axis_1e-16_ohm_m2": 29.0}, "structure": {"cell": {"a": 4.328, "b": 4.213, "c": 11.234}, "sites": [["Sr", "2a", 0, 0, 0], ["Ca", "2b", 0.5, 0, 0.2797], ["Pd", "2a", 0, 0, 0.711], ["Cu", "2b", 0.5, 0, 0.5865]], "relaxed_in": "r²SCAN", "starting_structure": "a calculated one from the Alexandria database"}, "ground_state": {"method": "r²SCAN", "program": "dft", "energy_above_hull_meV_per_atom": 30, "magnetic_order": "none"}, "notes_on_the_results": {"notes": ["The plasma frequency is 4.78 eV along a, 3.87 along b and 3.28 along c, with a root mean square of 4.02. On their own k-mesh, these sums have 0.43 states per eV and atom at the Fermi level.", "The resistivity times λ is 15.4 × 10⁻¹⁶ Ω m² along a, 20.1 along b and 29.0 along c, with a harmonic mean of 20.1."]}, "run_times": {"this_property": ["r²SCAN single point with band energies, 3 runs (4 atoms, 480 k-points): from 18 s (bands at 342 k-points) to 30 s (bands at 320 k-points) on 4 vCPUs (AMD EPYC), summing to 67 s.", "BoltzTraP2, band interpolation and Boltzmann transport, 2 runs (4 atoms, 2 bands): 5 s (136 irreducible k-points) and 5 s (342 irreducible k-points) on 4 vCPUs (AMD EPYC).", "Together these used 5.1 vCPU-minutes."]}}